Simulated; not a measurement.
{"formula": "Pd2Cu2Au3", "space_group": "C2/m", "property": "Bader charges", "method": {"name": "r²SCAN, with Bader's analysis of the density", "program": "our DFT code", "known_error": "In our tests on over 100 crystals, our DFT code's and VASP's mean charges of an element differed by 0.01 e in the median, and by about 0.3 e at most, in perchlorates, where our DFT code's match a calculation with all the electrons."}, "notes": ["Sites are numbered by element in the order of the structure's list, and are given only where an element's atoms differ by 0.05 e or more.", "A Bader charge is not an oxidation state: in a salt it's usually smaller, and in an alloy it also counts how the atoms share the space.", "Our own script averages the atoms' charges, and gives any maximum of the density on a bond between two like atoms of a non-metal or metalloid to those atoms.", "Electrons between the atoms, as in an electride, count as an atom's unless the density has a maximum there.", "The values leave out spin–orbit coupling."], "structure": {"cell": {"a": 8.701, "b": 3.933, "c": 6.271, "beta": 99.06}, "sites": [["Pd", "4i", 0.4216, 0, 0.2702], ["Cu", "4i", 0.2855, 0, 0.8605], ["Au", "2a", 0, 0, 0], ["Au", "4i", 0.1427, 0, 0.4287]], "relaxed_in": "r²SCAN", "starting_structure": "a calculated one from the Alexandria database"}, "values": {"mean_charges_e": {"Pd": -0.05, "Cu": 0.35, "Au": -0.2}, "charges_of_unlike_sites_e": {"Au1": -0.28, "Au2": -0.16}, "mean_basin_volumes_Å3": {"Pd": 15.4, "Cu": 11.4, "Au": 17.5}}, "ground_state": {"method": "r²SCAN", "program": "our DFT code", "energy_above_hull_meV_per_atom": 23, "magnetic_order": "none"}, "run_times": {"this_property": ["Our DFT code, r²SCAN single point with Bader charges (7 atoms, 864 k-points): 16 s on 16 vCPUs (AMD EPYC)."]}}